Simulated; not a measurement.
{"formula": "K3U2NpO9", "space_group": "P-3m1", "property": "electric field gradients and quadrupole couplings", "method": {"name": "r²SCAN+U (U = 1 eV on uranium and 1 eV on Np)", "program": "dft", "known_error": "In our tests on 74 crystals, none a known magnet or with a U, 83 quadrupole couplings lay typically 10% from the measured ones, but small ones can be far off, and in four salts with nearly degenerate d orbitals Fe's Mössbauer splittings were mostly 1.6 to 3 times too large."}, "notes": ["The gradients are for atoms at rest. Vzz is the tensor's principal value of largest size. A coupling is the size of eQVzz/h, for the isotope's tabulated quadrupole moment Q (Stone, IAEA, INDC(NDS)-0833, 2021). A site's number counts its element's sites in the structure's order.", "Spin–orbit coupling is left out, which can move the gradients at and beside U and Np. In our tests it moved some heavy elements' by next to nothing, and Bi's in Bi₂Se₃ by over half.", "The gradients are those of the magnetic state, whose order, uneven filling of the orbitals or slight distortion can give a site a gradient or an asymmetry that the structure's symmetry forbids. Where it makes a site's atoms differ, the largest is given. An NQR line leaves out the hyperfine field of that order, which would split it.", "The remaining notes are on the crystal's structure and ground state.", "The ground state's moments on uranium and neptunium are the spins alone, without the orbital moments that spin–orbit coupling brings. The real moments on uranium and neptunium, and their order, may be quite different, or they may vanish.", "In our tests on UO₂, CeO₂ and CeF₃, the gap in r²SCAN+U was about 1 to 3 eV too narrow (against the measured gaps in Chen and Kaltsoyannis, J. Phys. Chem. C 126, 11426, 2022; Lukens et al., Chemical Science, 2023; and Itoh et al., Journal of Luminescence, 2009).", "With spin–orbit coupling a gap in r²SCAN+U is usually too narrow, so it needn't be nearer the real one than the gap without.", "r²SCAN+U can choose the wrong magnetic order, or give one to a crystal that really has none."], "caution": "The crystal's structure or ground state is in some doubt; see the notes after the results.", "values": {"sites": {"K1": {"Vzz_1e21_V_per_m2": -0.078, "asymmetry": 0.0, "Vzz_axis": "along c", "isotope": "39K", "quadrupole_coupling_size_MHz": 0.114, "highest_NQR_line_MHz": 0.057}, "K2": {"Vzz_1e21_V_per_m2": 0.119, "asymmetry": 0.0, "Vzz_axis": "along c", "isotope": "39K", "quadrupole_coupling_size_MHz": 0.174, "highest_NQR_line_MHz": 0.087}, "U": {"Vzz_1e21_V_per_m2": null}, "Np": {"Vzz_1e21_V_per_m2": null}, "O1": {"Vzz_1e21_V_per_m2": 1.43, "asymmetry": 0.01, "isotope": "17O", "quadrupole_coupling_size_MHz": 0.883, "highest_NQR_line_MHz": 0.265}, "O2": {"Vzz_1e21_V_per_m2": 2.06, "asymmetry": 0.32, "isotope": "17O", "quadrupole_coupling_size_MHz": 1.27, "highest_NQR_line_MHz": 0.375}}}, "structure": {"cell": {"a": 6.071, "c": 7.47}, "sites": [["K", "1a", 0, 0, 0], ["K", "2d", "1/3", "2/3", 0.3333], ["U", "2d", "1/3", "2/3", 0.8329], ["Np", "1b", 0, 0, 0.5], ["O", "3e", 0.5, 0, 0], ["O", "6i", 0.1657, 0.8343, 0.6673]], "relaxed_in": "r²SCAN+U (U = 1 eV on uranium and 1 eV on Np)", "starting_structure": "a calculated one from the Alexandria database"}, "ground_state": {"method": "r²SCAN+U", "program": "dft", "energy_above_hull_meV_per_atom": 15, "magnetic_order": "antiferromagnetic"}, "notes_on_the_results": {"notes": ["In 10²¹ V/m², Vzz comes out as +1.08 (asymmetry 0.00) at U and +8.34 (asymmetry 0.00) at Np. That isn't given as a value, since the f shell may be partly filled, and this calculation can't be relied on for which of its orbitals are filled.", "The remaining notes are on the crystal's structure and ground state.", "The electrons with a U may settle in several states, and this is the lowest that a search found in this cell."]}, "run_times": {"this_property": ["r²SCAN+U single point with electric field gradients (30 atoms, 72 k-points, spin-polarised): 37 s on 16 vCPUs (Intel Xeon)."]}}